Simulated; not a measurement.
{"formula": "Pt6TlSn", "space_group": "P4/mmm", "property": "electric field gradients and quadrupole couplings", "method": {"name": "r²SCAN", "program": "dft", "known_error": "These runs use's own PAW data, which differ from the ground state's."}, "notes": ["The gradients are for atoms at rest. Vzz is the tensor's principal value of largest size. A site's number counts its element's sites in the structure's order.", "Spin–orbit coupling is left out, which can move the gradients at and beside Pt, Tl and Sn. In our tests it moved some heavy elements' by next to nothing, and Bi's in Bi₂Se₃ by over half."], "caution": "Some of these results are doubtful; see the notes after them.", "structure": {"cell": {"a": 4.045, "c": 8.078}, "sites": [["Pt", "1a", 0, 0, 0], ["Pt", "1b", 0, 0, 0.5], ["Pt", "4i", 0, 0.5, 0.2565], ["Tl", "1c", 0.5, 0.5, 0], ["Sn", "1d", 0.5, 0.5, 0.5]], "relaxed_in": "r²SCAN", "starting_structure": "a calculated one from the Alexandria database"}, "values": {"sites": {"Pt1": {"Vzz_1e21_V_per_m2": -10.3, "asymmetry": 0.0, "Vzz_axis": "along c"}, "Pt2": {"Vzz_1e21_V_per_m2": -14.5, "asymmetry": 0.0, "Vzz_axis": "along c"}, "Pt3": {"Vzz_1e21_V_per_m2": -12.9, "asymmetry": 0.03, "Vzz_axis": "at right angles to c"}, "Tl": {"Vzz_1e21_V_per_m2": 3.52, "asymmetry": 0.0}, "Sn": {"Vzz_1e21_V_per_m2": -1.76, "asymmetry": 0.0}}}, "ground_state": {"method": "r²SCAN", "program": "dft", "energy_above_hull_meV_per_atom": 7, "magnetic_order": "none"}, "notes_on_the_results": {"notes": ["By Löwdin's projections in the DFT code, Pt1's d orbitals hold 9.05 electrons, and dxy + dx²−y² − (dxz + dyz)/2 − dz² is +0.06, with z along the axis of Vzz; Pt2's d orbitals hold 9.03 electrons, and dxy + dx²−y² − (dxz + dyz)/2 − dz² is +0.04, with z along the axis of Vzz; Pt3's d orbitals hold 9.04 electrons, and dxy + dx²−y² − (dxz + dyz)/2 − dz² is +0.05, with z along the axis of Vzz. These counts move charge from anions to cations, so they compare only between sites with like neighbours, and to about 0.03 electron. A positive imbalance makes Vzz more positive, but uneven p orbitals, which aren't counted, often outweigh it.", "The gradient at Pt1, Pt2 and Pt3 is what is left of large parts that cancel.", "At Tl and Sn, a coarser mesh of k-points may change the gradient by up to a quarter, or by 0.04 × 10²¹ V/m² where it is small.", "We haven't compared a gradient at Pt1, Pt2, Pt3 and Tl with measurement, so the known error doesn't cover it."]}, "run_times": {"this_property": ["r²SCAN single point with electric field gradients (8 atoms, 2,744 k-points): 2.1 min on 4 vCPUs (Intel Xeon).", "r²SCAN single point with electric field gradients on a coarser k-mesh as a check (8 atoms, 1,440 k-points): 26 s on 4 vCPUs (Intel Xeon).", "r²SCAN single point (8 atoms, 648 k-points): 38 s on 4 vCPUs (Intel Xeon).", "Together these used 13 vCPU-minutes."]}}